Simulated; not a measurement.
{"formula": "BaCa2O3", "space_group": "P-3m1", "property": "effective masses", "method": {"name": "r²SCAN without spin–orbit coupling or phonons, as the bare bands' conductivity masses, averaged over each edge's carriers at 300 K", "program": "The DFT code and BoltzTraP2 26.3.1", "known_error": "In our tests against HSE06 with spin–orbit coupling, r²SCAN's mean masses were 8% off for the electrons of 12 semiconductors and 13% off for the holes of nine, which were mostly too light."}, "notes": ["A carrier's mass is the harmonic mean over directions.", "The distance to the next band is the least at one k-point, among the states within 0.1 eV of the edge.", "The remaining notes are on the crystal's structure and ground state.", "The gap in r²SCAN is typically 20 to 30% too narrow, by our tests."], "values": {"electron_mass_mₑ": 0.61, "electron_masses_by_direction_mₑ": {"in the ab plane": 0.51, "along c": 1.0}, "electron_density_of_states_mass_mₑ": 1.5, "effective_density_of_conduction_states_at_300_K_per_cm3": 4.4e+19, "conduction_bottom_at": "M", "distance_to_the_next_conduction_band_eV": 2.38, "hole_mass_mₑ": 1.6, "hole_masses_by_direction_mₑ": {"in the ab plane": 1.7, "along c": 1.4}, "hole_density_of_states_mass_mₑ": 1.6, "effective_density_of_valence_states_at_300_K_per_cm3": 5.2e+19, "valence_top_at": "Γ", "distance_to_the_next_valence_band_eV": 0.06}, "structure": {"cell": {"a": 3.546, "c": 8.839}, "sites": [["Ba", "1a", 0, 0, 0], ["Ca", "2d", "1/3", "2/3", 0.3474], ["O", "1b", 0, 0, 0.5], ["O", "2d", "1/3", "2/3", 0.8047]], "relaxed_in": "r²SCAN", "starting_structure": "a calculated one from the Open Quantum Materials Database"}, "ground_state": {"method": "r²SCAN", "program": "dft", "energy_above_hull_meV_per_atom": 88, "magnetic_order": "none"}, "run_times": {"this_property": ["r²SCAN single point with band energies, 6 runs (6 atoms, 144 k-points): from 8 s (bands at 69 k-points) to 16 s (bands at 320 k-points) on 4 vCPUs (AMD EPYC), summing to 65 s.", "BoltzTraP2, band interpolation and Boltzmann transport (6 atoms, 4 bands, 664 irreducible k-points): 47 s on 4 vCPUs (Intel Xeon).", "Together these used 7.5 vCPU-minutes."]}}